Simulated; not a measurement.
{"formula": "TaNi4Pd", "space_group": "F-43m", "property": "orbital make-up of the electronic states", "method": {"name": "r²SCAN, with Löwdin's projections of the states", "program": "our DFT code", "known_error": "In our tests on 61 crystals, our DFT code and VASP agreed within 0.05 eV on a centre and 1 point on a share nine times in ten, but another choice of orbitals often changes a share by 10 to 60% of itself, and typically moves a centre by 0.1 eV, or by 0.3 for an early metal's d and 0.7 for a metal's p."}, "notes": ["Our DFT code projects the states on free atoms' orbitals, made orthogonal by Löwdin's method, and our own script averages over energy, so counts and shares are approximate.", "A shell's centre is the mean energy of the middle 80% of its filled states, over all its element's atoms, and its marks are the means around their 10% and 90% points. Its count includes its share of the bonds, so a formally empty shell has one too.", "Energies are from the Fermi level, and states are counted down to −12 eV, or −17 for Ta 5d. A shell may have gaps between its marks, so its centre is a mean and needn't be a level. Weight in a distant band can pull a mark far out, and the centre too.", "Densities of states are of both spins, and are converged to about 5%, except beside narrow peaks and in dips. Those at the Fermi level are averaged over about 0.1 eV, so beside a steep edge they take in its tail.", "The rest of the states lies in shells that aren't named, such as most elements' outer s, or in no orbital, as between the atoms. Most metals' empty p shells aren't projected on, so their neighbours' counts and shares take in part of that weight.", "These states are calculated without spin–orbit coupling, which would split Ta 5d."], "caution": "The crystal's structure or ground state is in some doubt; see the notes after the results.", "values": {"filled_shells": {"Ta 5d": {"electrons_per_atom": 4.0, "centre_eV": -3.04, "lower_mark_eV": -5.4, "upper_mark_eV": -0.8}, "Ni 3d": {"electrons_per_atom": 8.8, "centre_eV": -2.14, "lower_mark_eV": -4.1, "upper_mark_eV": -0.6}, "Pd 4d": {"electrons_per_atom": 9.3, "centre_eV": -3.38, "lower_mark_eV": -5.2, "upper_mark_eV": -1.0}}, "states_at_the_fermi_level_per_eV_per_atom": 0.52, "mean_states_per_eV_per_atom_in_ranges_from_the_fermi_level": {"−1.5 to 0 eV": 1.79, "−0.3 to 0 eV": 0.7, "0 to 0.3 eV": 0.52, "0 to 1.5 eV": 0.55}, "shares_at_the_fermi_level_percent": {"Ni 3d": 77, "Ta 5d": 10, "Pd 4d": 4, "the rest": 9}, "states_at_the_fermi_level_per_eV_per_atom_of_its_element": {"Ta 5d": 0.31, "Ni 3d": 0.6, "Pd 4d": 0.13}}, "structure": {"cell": {"a": 6.616}, "sites": [["Ta", "4a", 0, 0, 0], ["Ni", "16e", 0.6247, 0.6247, 0.6247], ["Pd", "4c", 0.25, 0.25, 0.25]], "relaxed_in": "r²SCAN", "starting_structure": "a calculated one from the Alexandria database"}, "ground_state": {"method": "r²SCAN", "program": "our DFT code", "energy_above_hull_meV_per_atom": 0, "magnetic_order": "ferromagnetic", "kind_of_order_is_decided_in_this_method": false}, "notes_on_the_results": {"notes": ["Within 1.5 eV of the Fermi level the density of states, per eV and atom and averaged over about 0.1 eV, is highest (3.36) at −0.95 eV. It stays above half of that from −1.23 to −0.53 eV. Within 1.5 eV of the Fermi level it is lowest (0.24) at the upper end of that range.", "The remaining notes are on the crystal's structure and ground state.", "The magnetic order is undecided, since the lowest states are too close to rank with confidence. DFT often gives a metal weak moments that the real one lacks, so this one's may not be real."]}, "run_times": {"this_property": ["Our DFT code, r²SCAN single point with density of states (6 atoms, 9×9×9 k-mesh, 17×17×17 k-mesh for the density of states, spin-polarised): 77 s on 4 vCPUs (AMD EPYC)."]}}